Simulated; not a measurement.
{"material": "amorphous SiO₂/largely crystalline HfO₂ with an oxide layer of 50% Be and 50% C, at 3.6×10¹⁴ cations/cm²", "family": "thinner and thicker dipole layers between amorphous silica and largely crystalline hafnia", "design": {"dopant": "Be", "codopant": "C", "share": 50, "cations": 4}, "added_cations_1e14_per_cm2": {"Be": 1.81, "C": 1.81}, "method": "Learned potentials made this structure. NEP89 quenched the two films, and PET-MAD relaxed them, and then, with every mass set to 25 u, melted the middle of the stack at 5000 K, held it at 3200 K for 4.5 ps, cooled it to 1400 K in 9 ps and then to 100 K, and relaxed it. r²SCAN at 500 eV (PAW, Γ point, dipole correction) then relaxed it for up to 12 steps, towards 0.12 eV/Å. Atoms tagged 0 stayed where the potentials put them, and those tagged 2 moved as one body. The undoped stacks' and crystalline oxides' values were calculated beforehand in the DFT code, with the same PAW files. A threshold shift is the vacuum step of a blank, which is the same stack with a layer of HfO₂, less this stack's. In trials with C alone, at eight cations a cell, no chain of bonds joined the silica to the hafnia in 12 of 16 cells. The shift of such a cell is that of two separate faces with the oxide between them, and not of a bonded gate stack. About half of the carbon was free CO₂. The blank's layer has as many cations as this one. What HSE06 adds to the blank is taken from a blank with eight. No cell was tested for whether bonds still join the silica to the hafnia.", "check_against_measurements": "At this dose the method failed its check. With La, Al and Y, mean shifts from the blank were 0.165 V off, where predicting no shift gives 0.166, though the three came out in the measured order. From the stack with no layer, which wasn't the check's zero, they were 0.05 V off. The measured values were interpolated or scaled from other doses, and the other elements and quantities are unchecked at this one. No measured shift was compared for Be. No measured shift was compared for C.", "limits": "There is no silicon channel, gate metal or fixed charge, and the layer was put at the interface by hand. The potentials have no explicit long-range electrostatics. PET-MAD's energies favour large dipoles more than r²SCAN's do, so it probably exaggerates differences between layers. The slab's free faces can set its gap. The melt's height is fixed by an assumed volume for each oxide, which the added thickness mostly repeats.", "note": "This is one small glass. Its step scatters from glass to glass by 0.6 to 1.2 V, depending on the layer, so only the mean of many is a prediction. A state's shares are as the DFT code divides it among the atoms, and another division would give other shares.", "zero_of_the_shifts": "The blank only adds HfO₂ to HfO₂, which should shift nothing, yet its vacuum step lies 0.21 ± 0.05 V from that of the stack with no layer, for an unknown cause. So the zero of these shifts is unsure by about that much, and those from the blank were mostly more negative than the measured ones. This layer's mean shift is negative from the blank and positive from the stack with no layer, so the calculation doesn't show which way it moves a threshold.", "threshold_shift_of_all_cells_V": {"mean": -0.078, "standard_error": 0.097, "cells": 120, "mean_from_the_stack_with_no_layer": 0.145}, "r2SCAN": {"vacuum_step_hafnia_less_silica_eV": -1.522, "slab_gap_eV": 3.898, "highest_filled_state_shares": {"O": 0.94, "Si": 0.0, "Hf": 0.06, "Be": 0.0, "C": 0.0}, "lowest_empty_state_shares": {"O": 0.39, "Si": 0.0, "Hf": 0.6, "Be": 0.0, "C": 0.0}, "threshold_shift_V": -0.02, "largest_force_left_eV_per_angstrom": 0.118, "dopants": {"Be": {"effective_coordination_number": 2.91, "oxygen_bond_angstrom": 1.589, "share_of_its_oxygens_on_Si": 0.0, "share_of_its_oxygens_on_Hf": 0.8}, "C": {"effective_coordination_number": 2.86, "oxygen_bond_angstrom": 1.274, "share_of_its_oxygens_on_Si": 0.0, "share_of_its_oxygens_on_Hf": 0.83}}, "Si_O_Si_bridges": 44, "oxygens_on_one_Si": 8, "O_O_bonds": 0}, "structure_from_the_learned_potentials": {"cell_angstrom": [10.5, 10.5, 28.0], "elements": "O Si Si Si O O O Si O O O O O O O Si O O Si Si O O Si O O Si O O Si O Si O Si O Si O O O Si O O O O O Si Si O O O Si O O O O Si O O Si O O O O O Si O Si O Si Si Si O O O O O Hf O Hf O O Hf Hf Hf Hf Hf O O O Hf O O O O Hf O Hf O O O O O O O O O O O O O Hf O Hf Hf O Hf Hf O O O O Hf Hf O O O Hf O O Hf O Hf Hf Hf O O O Hf O O O O Hf O O O Be O O O O C Be C O", "tags": "1110101001101010110001001000111010000111111011110110101010000101001110101111211111112121212222212212122212221221222111112111222111222211221221211111111111", "positions_angstrom": [[1.047, 9.934, 12.493], [6.485, 10.138, 10.242], [0.936, 8.831, 13.698], [6.634, 8.382, 7.596], [3.795, 10.101, 13.221], [3.826, 2.789, 8.91], [7.664, 10.495, 11.322], [9.465, 2.589, 8.363], [0.504, 2.255, 7.899], [7.469, 7.237, 13.129], [0.504, 8.685, 10.246], [0.215, 10.23, 7.857], [9.002, 7.291, 11.024], [9.564, 5.928, 6.176], [5.369, 9.453, 11.182], [0.152, 10.073, 6.221], [10.477, 3.674, 11.548], [6.033, 1.385, 13.086], [8.408, 1.641, 5.926], [4.251, 2.934, 7.371], [5.741, 6.997, 7.597], [9.984, 8.153, 13.449], [5.97, 5.375, 7.518], [7.142, 5.053, 6.454], [5.924, 6.009, 11.293], [5.689, 0.572, 6.188], [8.088, 7.968, 7.052], [10.138, 7.206, 8.486], [1.351, 9.833, 10.915], [1.716, 4.699, 13.194], [6.411, 4.645, 10.561], [8.391, 1.663, 7.561], [4.737, 2.134, 10.148], [6.766, 9.087, 9.038], [2.854, 0.858, 6.234], [1.548, 0.157, 5.562], [4.211, 0.313, 5.518], [1.157, 0.726, 10.086], [10.354, 7.236, 10.106], [7.926, 4.321, 11.019], [5.42, 3.399, 10.897], [8.12, 0.232, 14.047], [3.879, 1.282, 11.254], [4.683, 4.481, 7.071], [9.015, 7.109, 12.661], [3.568, 7.231, 14.511], [4.78, 7.248, 13.411], [9.151, 2.267, 9.895], [3.076, 2.492, 6.309], [8.999, 3.131, 11.25], [0.774, 6.086, 10.869], [6.43, 4.784, 8.954], [9.725, 5.68, 12.983], [9.149, 4.119, 7.967], [6.075, 6.414, 12.871], [2.651, 0.53, 7.844], [2.162, 7.728, 13.832], [9.586, 7.378, 6.953], [9.504, 0.503, 5.528], [8.792, 3.213, 5.528], [6.974, 1.133, 5.338], [5.882, 1.057, 9.683], [6.045, 9.573, 6.683], [4.0, 10.149, 11.633], [5.433, 1.809, 7.225], [8.686, 4.574, 6.473], [2.89, 9.387, 10.768], [7.537, 0.902, 12.69], [0.509, 5.069, 12.172], [1.196, 0.878, 8.478], [8.472, 2.208, 12.45], [10.424, 8.464, 6.056], [5.05, 10.242, 17.705], [7.093, 2.612, 16.567], [1.405, 2.526, 19.082], [8.364, 6.525, 17.187], [10.146, 1.279, 20.847], [3.105, 3.503, 18.483], [4.975, 7.736, 18.941], [7.963, 5.206, 15.813], [4.338, 1.261, 14.154], [1.477, 0.808, 15.952], [10.314, 8.902, 18.397], [6.664, 8.93, 18.459], [6.646, 5.058, 22.235], [8.393, 2.468, 19.041], [4.897, 9.01, 22.6], [4.504, 3.202, 14.841], [4.897, 7.642, 21.13], [3.579, 0.343, 16.11], [3.141, 3.808, 20.65], [6.645, 6.526, 20.841], [10.149, 3.808, 20.653], [10.145, 5.057, 22.238], [3.143, 1.279, 20.844], [10.16, 1.545, 18.364], [4.893, 3.761, 22.6], [1.398, 9.007, 22.601], [7.569, 9.727, 16.881], [10.144, 6.527, 20.845], [4.942, 2.768, 18.928], [1.398, 3.76, 22.612], [1.395, 0.95, 22.662], [8.395, 0.953, 22.661], [6.553, 7.358, 17.068], [8.392, 6.205, 22.659], [6.652, 3.806, 20.652], [4.896, 0.951, 22.654], [5.586, 4.825, 17.218], [4.896, 2.392, 21.129], [6.653, 9.055, 20.646], [7.965, 0.792, 15.9], [1.395, 7.642, 21.127], [1.394, 6.204, 22.659], [8.396, 7.644, 21.127], [2.539, 3.933, 14.874], [6.184, 5.022, 13.66], [8.369, 7.865, 18.985], [3.967, 8.002, 15.906], [3.023, 5.533, 18.122], [10.146, 10.304, 22.233], [4.591, 6.698, 17.277], [2.289, 1.898, 14.355], [2.461, 2.851, 16.733], [3.147, 6.528, 20.845], [6.648, 10.307, 22.231], [10.148, 9.056, 20.646], [9.081, 10.475, 18.72], [6.833, 3.585, 18.481], [8.339, 5.084, 18.699], [1.395, 2.395, 21.136], [8.398, 2.396, 21.134], [3.145, 10.303, 22.231], [8.401, 3.762, 22.611], [1.05, 0.016, 17.852], [0.946, 4.896, 16.101], [3.144, 5.056, 22.236], [6.649, 1.278, 20.842], [9.906, 7.688, 16.886], [4.897, 6.204, 22.662], [8.399, 9.01, 22.603], [6.305, 4.186, 15.399], [3.145, 9.055, 20.645], [0.452, 5.208, 18.275], [1.311, 7.606, 18.997], [9.738, 4.714, 19.319], [3.56, 5.713, 15.2], [5.662, 0.509, 15.664], [9.932, 1.224, 16.285], [0.991, 9.698, 15.05], [0.35, 4.476, 17.113], [1.677, 6.27, 18.42], [4.782, 0.157, 16.567], [10.118, 3.484, 17.226]]}, "structure_after_r2SCAN": {"cell_angstrom": [10.5, 10.5, 28.0], "elements": "O Si Si Si O O O Si O O O O O O O Si O O Si Si O O Si O O Si O O Si O Si O Si O Si O O O Si O O O O O Si Si O O O Si O O O O Si O O Si O O O O O Si O Si O Si Si Si O O O O O Hf O Hf O O Hf Hf Hf Hf Hf O O O Hf O O O O Hf O Hf O O O O O O O O O O O O O Hf O Hf Hf O Hf Hf O O O O Hf Hf O O O Hf O O Hf O Hf Hf Hf O O O Hf O O O O Hf O O O Be O O O O C Be C O", "tags": "1110101001101010110001001000111010000111111011110110101010000101001110101111211111112121212222212212122212221221222111112111222111222211221221211111111111", "positions_angstrom": [[0.987, 10.055, 12.459], [6.472, 10.162, 10.216], [0.85, 8.948, 13.651], [6.634, 8.382, 7.596], [3.778, 10.175, 13.227], [3.826, 2.789, 8.91], [7.654, 10.558, 11.27], [9.465, 2.589, 8.363], [0.504, 2.255, 7.899], [7.389, 7.388, 13.012], [0.482, 8.768, 10.218], [0.215, 10.23, 7.857], [8.964, 7.398, 10.965], [9.564, 5.928, 6.176], [5.361, 9.493, 11.178], [0.152, 10.073, 6.221], [10.447, 3.777, 11.535], [6.035, 1.515, 13.009], [8.408, 1.641, 5.926], [4.251, 2.934, 7.371], [5.741, 6.997, 7.597], [9.894, 8.291, 13.393], [5.97, 5.375, 7.518], [7.142, 5.053, 6.454], [5.882, 6.11, 11.165], [5.689, 0.572, 6.188], [8.088, 7.968, 7.052], [10.138, 7.206, 8.486], [1.336, 9.896, 10.903], [1.693, 4.878, 13.098], [6.383, 4.694, 10.553], [8.391, 1.663, 7.561], [4.732, 2.171, 10.153], [6.766, 9.087, 9.038], [2.854, 0.858, 6.234], [1.548, 0.157, 5.562], [4.211, 0.313, 5.518], [1.174, 0.787, 10.081], [10.331, 7.323, 10.081], [7.89, 4.374, 11.041], [5.39, 3.449, 10.902], [8.069, 0.254, 13.964], [3.882, 1.324, 11.286], [4.683, 4.481, 7.071], [8.947, 7.234, 12.597], [3.506, 7.412, 14.363], [4.692, 7.399, 13.236], [9.143, 2.312, 9.901], [3.076, 2.492, 6.309], [8.985, 3.2, 11.237], [0.744, 6.182, 10.829], [6.43, 4.784, 8.954], [9.671, 5.814, 12.932], [9.149, 4.119, 7.967], [6.003, 6.569, 12.727], [2.651, 0.53, 7.844], [2.067, 7.843, 13.72], [9.586, 7.378, 6.953], [9.504, 0.503, 5.528], [8.792, 3.213, 5.528], [6.974, 1.133, 5.338], [5.85, 1.078, 9.671], [6.045, 9.573, 6.683], [3.99, 10.175, 11.638], [5.433, 1.809, 7.225], [8.686, 4.574, 6.473], [2.869, 9.419, 10.788], [7.524, 0.975, 12.626], [0.45, 5.194, 12.121], [1.196, 0.878, 8.478], [8.498, 2.26, 12.442], [10.424, 8.464, 6.056], [4.955, 10.554, 17.597], [7.0, 2.834, 16.414], [1.254, 2.827, 18.918], [8.232, 6.792, 17.029], [10.0, 1.578, 20.677], [2.963, 3.767, 18.329], [4.824, 8.004, 18.781], [7.843, 5.46, 15.672], [4.268, 1.453, 13.977], [1.361, 1.013, 15.773], [10.168, 9.181, 18.223], [6.518, 9.183, 18.301], [6.5, 5.357, 22.066], [8.261, 2.745, 18.878], [4.751, 9.309, 22.43], [4.428, 3.38, 14.688], [4.751, 7.941, 20.96], [3.476, 0.597, 15.991], [2.995, 4.106, 20.48], [6.499, 6.825, 20.671], [10.003, 4.106, 20.483], [9.999, 5.355, 22.068], [2.997, 1.577, 20.674], [10.03, 1.831, 18.168], [4.746, 4.06, 22.43], [1.252, 9.306, 22.432], [7.457, 9.918, 16.723], [9.998, 6.825, 20.675], [4.804, 3.047, 18.775], [1.251, 4.059, 22.442], [1.248, 1.248, 22.492], [8.249, 1.252, 22.491], [6.414, 7.604, 16.932], [8.246, 6.504, 22.489], [6.506, 4.104, 20.482], [4.75, 1.25, 22.484], [5.472, 5.072, 17.064], [4.75, 2.691, 20.959], [6.507, 9.354, 20.477], [7.845, 0.972, 15.746], [1.249, 7.94, 20.957], [1.248, 6.502, 22.49], [8.25, 7.942, 20.958], [2.486, 4.121, 14.754], [6.106, 5.179, 13.514], [8.243, 8.148, 18.822], [3.883, 8.227, 15.735], [2.869, 5.791, 17.977], [9.999, 10.602, 22.063], [4.463, 6.932, 17.129], [2.201, 2.095, 14.192], [2.343, 3.075, 16.584], [3.001, 6.826, 20.675], [6.502, 10.606, 22.062], [10.002, 9.355, 20.476], [8.932, 10.774, 18.53], [6.705, 3.844, 18.325], [8.189, 5.362, 18.553], [1.249, 2.693, 20.966], [8.251, 2.695, 20.964], [2.998, 10.602, 22.062], [8.254, 4.06, 22.441], [0.914, 0.306, 17.706], [0.863, 5.146, 15.944], [2.998, 5.355, 22.066], [6.503, 1.577, 20.672], [9.77, 7.959, 16.72], [4.751, 6.502, 22.492], [8.253, 9.309, 22.433], [6.218, 4.39, 15.274], [2.999, 9.354, 20.475], [0.284, 5.501, 18.095], [1.161, 7.88, 18.826], [9.592, 5.008, 19.153], [3.538, 5.907, 15.084], [5.56, 0.738, 15.532], [9.822, 1.472, 16.09], [0.933, 9.823, 14.997], [0.221, 4.75, 16.939], [1.519, 6.544, 18.235], [4.672, 0.426, 16.442], [9.98, 3.759, 17.032]]}, "run_times": ["melt and quench of 2 cells with the learned potential PET-MAD, 64 runs (154 atoms): 2,190 to 4,213 s each on 4 vCPUs (AMD EPYC, Intel Xeon).", "r²SCAN relaxation, 121 runs (154 atoms): 111 to 4,008 s each on 16 vCPUs (AMD EPYC, Intel Xeon).", "HSE06 single point, 4 runs (154 atoms): 328 to 388 s each on 16 vCPUs (AMD EPYC)."]}